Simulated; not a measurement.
{"series": "A molecule parts over two of the surface's atoms (the proton's relay: none; the surface: GaN(10-10), with one NH₂ on each top Ga and one H on each top N; the atoms to which its halves are drawn: Ga and NH₂)", "what_changes": "the etchant", "about": "These values are gathered from the members' own records, and the series may have further members that aren't given here. A pair of members is compared in the methods that have both. The methods disagree on it if two put it in opposite orders, each by more than any stated margin, and it's otherwise too close to tell if one is within that margin. Signs are counted likewise. A percentage is null where the mean size is within the margin. Agreement between methods doesn't show that they're right.", "quantities": [{"quantity": "the reaction energy, in eV", "methods_and_checks": ["Plane-wave PAW DFT on slabs in VASP 6.6.1, with no zero-point terms. A learned potential proposed the structures, r²SCAN+rVV10 converged them, and any other method is a single point on those. This sort of step hasn't been checked against measurements. Where 17 saddles from the same search were set against experiments, mostly for small molecules on silicon and metals, r²SCAN+rVV10's energy from the gas was off by 0.38 eV on average (70% of their mean size), and too low in 16. These checks, and any counts of repeated searches, are from calculations in our DFT code, another code. The quickest 26 of 28 steps that were searched afresh in both codes had the same sort of outcome, though in one a search found only a part of the path. Their r²SCAN+rVV10 barriers and other energies differed by a mean 0.018 eV (under 2%), and by at most 0.05 eV but for two reaction energies (0.13 and 0.28 eV), whose searches probably found different products. The other 2 weren't compared. RPBE has no dispersion term, so can put a state that dispersion binds, as it does a large adsorbed molecule, far too high. The methods' agreement is therefore also counted without it."], "members": [{"member": "HBr", "note": "Its own record lists a doubt. It's to the lowest product found. The path's own is -1.07 eV in r²SCAN+rVV10.", "r²SCAN+rVV10": -1.21, "HSE06-D3(BJ)": -1.34, "rev-vdW-DF2": -1.16, "RPBE": -1.09}, {"member": "HCl", "note": "Its own record lists a doubt. It's to the lowest product found. The path's own is -0.99 eV in r²SCAN+rVV10.", "r²SCAN+rVV10": -1.14, "HSE06-D3(BJ)": -1.2, "rev-vdW-DF2": -1.09, "RPBE": -1.06}, {"member": "HF", "note": "Its own record lists a doubt.", "r²SCAN+rVV10": -0.94, "HSE06-D3(BJ)": -0.84, "rev-vdW-DF2": -0.9, "RPBE": -1.08}, {"member": "HI", "note": "Its own record lists a doubt. It's to the lowest product found. The path's own is -1.01 eV in r²SCAN+rVV10.", "r²SCAN+rVV10": -1.12, "HSE06-D3(BJ)": -1.35, "rev-vdW-DF2": -1.08, "RPBE": -0.93}], "agreement": {"margin": 0.03, "all methods but RPBE": {"on_each_member's_sign": {"agree": 4, "disagree": 0}, "on_each_pair's_order": {"agree": 4, "disagree": 0, "too_close_to_tell": 2}}, "all methods": {"on_each_member's_sign": {"agree": 4, "disagree": 0}, "on_each_pair's_order": {"agree": 0, "disagree": 2, "too_close_to_tell": 4}}, "HSE06-D3(BJ) against r²SCAN+rVV10": {"on_each_member's_sign": {"agree": 4, "disagree": 0}, "on_each_pair's_order": {"agree": 4, "disagree": 0, "too_close_to_tell": 2}, "mean_difference": -0.08, "mean_absolute_difference_as_percent_of_the_mean_size": 11.8, "mean_absolute_difference_in_changes_between_members_as_percent_of_their_mean_size": 127.7}, "rev-vdW-DF2 against r²SCAN+rVV10": {"on_each_member's_sign": {"agree": 4, "disagree": 0}, "on_each_pair's_order": {"agree": 5, "disagree": 0, "too_close_to_tell": 1}, "mean_difference": 0.045, "mean_absolute_difference_as_percent_of_the_mean_size": 4.1, "mean_absolute_difference_in_changes_between_members_as_percent_of_their_mean_size": 4.8}, "RPBE against r²SCAN+rVV10": {"on_each_member's_sign": {"agree": 4, "disagree": 0}, "on_each_pair's_order": {"agree": 1, "disagree": 1, "too_close_to_tell": 4}, "mean_difference": 0.0625, "mean_absolute_difference_as_percent_of_the_mean_size": 12.0, "mean_absolute_difference_in_changes_between_members_as_percent_of_their_mean_size": 124.1}}}]}